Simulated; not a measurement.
{"title": "H₂O breaking the Si–Si back bond of (*Si)₃SiBr, on Si(111), with one H on each top Si atom", "sort": "cleavage of a back bond", "process": "chemical etching, by neutral molecules or atoms in a vacuum, with no ions, light or solvent", "equation": "(*Si)₃SiBr + H₂O(g) → (*Si)₂SiBr(OH) + *SiH", "notation": "A star marks an atom that is bound to the rest of the solid, a dot a dangling bond, and (g) one molecule or atom in the gas.", "surface": "Si(111), with one H on each top Si atom. On the reacting Si atom, Br took the place of H.", "molecules": ["H₂O, water"], "series": [{"series": "A molecule breaks one of a surface atom's bonds (the proton's relay: none; the surface: Si(111), with one H on each top Si atom; the site: 1; the bond: to *Si (a back bond); the atom's end groups: Br; the atom's bonds to the solid: 3)", "what_changes": "the etchant", "here": "H₂O"}, {"series": "A molecule breaks one of a surface atom's bonds (the etchant: H₂O; the proton's relay: none; the surface: Si(111), with one H on each top Si atom; the site: 1; the bond: to *Si (a back bond); the atom's bonds to the solid: 3)", "what_changes": "the atom's end groups", "here": "Br"}, {"series": "A molecule breaks one of a surface atom's bonds (the etchant: H₂O; the proton's relay: none; the atom's end groups: Br; the atom's bonds to the solid: 3; the kind of bond: one to the solid)", "what_changes": "the surface and its site", "here": "Si(111), with one H on each top Si atom; site 1; (*Si)₃SiBr; bond to *Si (a back bond)"}], "method": {"slab": "The slab was cut from the bulk crystal, with 3 bilayers and an H-capped back. The lowest bilayer and its H are held. For this record DFT relaxed all but the 27 held atoms of the slab's 72 (Si₅₄H₁₇Br), in a periodic cell of 11.53 by 11.53 Å at 120° (1.15 nm²) that is 27.5 Å high. The cell's sides and the held atoms' places were set beforehand, with our DFT code, another plane-wave PAW code.", "dft": "Plane-wave PAW DFT in VASP 6.6.1, with a cutoff of 500 eV, a 2×2 mesh of k-points shifted from Γ by 0.5 and 0.5 of a step, Gaussian smearing of 0.01 eV and a dipole correction. Each gas is one molecule in a box, at the same cutoff. The PAW datasets are VASP's Br_GW, H_GW, O_GW_new and Si, whose projectors are applied in real space on slabs. Structures were converged on r²SCAN+rVV10's own forces, to 0.03 eV/Å unless a doubt says otherwise, by our optimiser, in which a learned potential only chooses the next point. Each energy is then a single point from a fresh start, with its total moment held at a whole number. Where a closed shell on a slab had orbitals that polarise easily, or a narrow gap, a start with opposed moments was tried too, and a triplet if that won, if the gap was narrow or, in r²SCAN+rVV10, if one atom had filled and empty levels close together. A molecule with a small gap was tried at other total moments. Other methods began from r²SCAN+rVV10's moments, and on a slab kept an open shell's total. The lowest state is given, and that search can miss a lower one. The values in HSE06-D3(BJ), rev-vdW-DF2 and RPBE are such single points on r²SCAN+rVV10's structures, and not those methods' own minima or saddles. RPBE has no dispersion term, so can put a state that dispersion binds, as it does a large adsorbed molecule, far too high. Short launches in RPBE start each run, seed its spins, and print the charges of r²SCAN+rVV10's orbitals, which they then hold still. Their energies and forces, of which VASP can warn, aren't used. HSE06's exact exchange is on VASP's coarser grid (PRECFOCK = Fast), which by an estimate puts about 1% of such cases off by 0.02 to 0.05 eV, or over 10% of a small value.", "search": "Paths were searched with the potential PET-MAD (PET-MAD-S 1.6, learned from r²SCAN without spin), with D3(BJ) added. From 3 choices of reacting atoms it relaxed 287 poses with the bonds half made, tried to climb from 5 of them to saddles, and drove the bonds from 30 other starts, and found 30 paths, repeats included. 4 of the lowest paths were then tried in DFT. A path, or another reaction altogether, may exist. Beside those counts, a second search from 25 new starts, with another learned potential, offered DFT one further path.", "zero_point_terms": "They are harmonic, from the vibrations of 13 atoms at and around the reacting bonds, with all the others held. DFT's are from central differences of 0.03 Å, which soften the turning of an X–H, so that a free H₂'s or HF's reads up to about 200i cm⁻¹. "}, "known_errors": ["Where 17 saddles from the same search were set against experiments, mostly for small molecules on silicon and metals, r²SCAN+rVV10's energy from the gas was off by 0.38 eV on average (70% of their mean size), and too low in 16. Against seven measured activation energies of eliminations from silanes, halodisilanes and germanes in the gas, r²SCAN+rVV10 with zero-point terms was off by 0.18 eV on average (8%), and missed our mark on the changes between like reactions (0.28 eV off, or about 100% of their mean size). On those molecules ωB97M-V (7%) and CCSD(T) (5%) met our marks. The highest step of one atom's removal didn't predict the measured activation energies of eight whole etches of Si and SiO₂, and missed our mark. Three of those, all by halogens or their atoms, had a stage for which no path to a stable product was found, and the other five were off by 0.8 eV on average (about 80%). These checks, and any counts of repeated searches, are from calculations in our DFT code, another code. The quickest 26 of 28 steps that were searched afresh in both codes had the same sort of outcome, though in one a search found only a part of the path. Their r²SCAN+rVV10 barriers and other energies differed by a mean 0.018 eV (under 2%), and by at most 0.05 eV but for two reaction energies (0.13 and 0.28 eV), whose searches probably found different products. The other 2 weren't compared.", "In a random 44 steps with a whole barrier, a harder search from another seed moved that by a mean 0.04 eV (3%), and lowered no highest saddle by over 0.05 eV, but in two it found only a barrier 0.3 or 0.5 eV (5 or 48%) higher. Of eight with a partial or stray path, it lowered one by 1.05 eV (75% of those barriers' mean). Of 11 with no barrier, it gave a saddle in one. ", "Energies are electronic ones, extrapolated to no smearing, with no zero-point, thermal or entropy terms and no spin–orbit coupling. They hold for this slab and coverage, and the slab's size wasn't varied for this case."], "reacting_bonds": {"mechanism_searched": "The reacting Si atom gains OH, and the Si atom from which it parts gains H.", "where_the_product's_search_began": "directly", "bonds_to_form": ["Si46–O73", "Si37–H74"], "bonds_to_break": ["O73–H74", "Si46–Si37"]}, "outcome": "No path for this step was found, so the barrier is unknown. The search ended thus: “It reacted in another way first.” The product is the lowest that a separate search with the potential found, relaxed by DFT.", "values": [{"quantity": "barrier", "definition": "No path was found.", "eV": null}, {"quantity": "adsorption energy", "definition": "The energy of the adsorbed complex less that of the reactants apart. It's negative where the gas binds, before it reacts. Only places near the reacting sites were searched.", "eV": {"r²SCAN+rVV10": -0.18, "HSE06-D3(BJ)": -0.17, "rev-vdW-DF2": -0.17, "RPBE": 0.02}, "agreement": "The slab's 3 methods with dispersion agree on the sign, and span 0.01 eV, or 6% of r²SCAN+rVV10's value.", "zero_point_term_to_add_eV": {"r²SCAN+rVV10": 0.04}}, {"quantity": "reaction energy", "definition": "The energy of the surface after the step less that of the reactants apart. It's negative where the step releases energy.", "eV": {"r²SCAN+rVV10": 0.15, "HSE06-D3(BJ)": 0.31, "rev-vdW-DF2": 0.2, "RPBE": 0.75}, "agreement": "The slab's 3 methods with dispersion agree on the sign, and span 0.16 eV, or 107% of r²SCAN+rVV10's value. RPBE, without dispersion, has the same sign as r²SCAN+rVV10.", "zero_point_term_to_add_eV": {"r²SCAN+rVV10": 0.02}}], "states": {"about": "All of these are r²SCAN+rVV10's, unless a key names another method. An atom's number is its place in the cell, and a bonded neighbour is any atom within about 1.3 times the sum of the covalent radii, which at a saddle can be a mere contact. Energies count from the surface before the step, with any arriving gas far away. Stiff vibrations are the harmonic ones above 1300 cm⁻¹, of the atoms around the reacting bonds alone. A slab's gap and edges are those of the whole thin slab at its k-points, surface states and underside included, so they aren't the material's own. Those points omit Γ, so they can overstate even the slab's gap, and serve only to compare states. Where a molecule has no bound empty level, its LUMO is a state of its box. The dipole is the whole cell's, and is positive where its positive end is on top. Bader's charges are left out where their basins were doubtful, and on a slab with covalent bonds between like atoms, where their signs can mislead. Hirshfeld's are on another scale, and are usually several times smaller. ", "in_order": [{"state": "the surface before the step", "is": "a minimum", "lengths_Å": {"Si46–Si37": 2.34}, "stiff_vibrations_per_cm": [2151, 2154], "bonded_neighbours_Å": {"Si37": "Si46 2.34, Si50 2.35, Si49 2.35, Si31 2.35", "Si46": "Br72 2.26, Si45 2.34, Si37 2.34, Si43 2.34"}, "hirshfeld_charges_e": {"Si37": -0.01, "Si46": 0.07}, "gap_eV": {"r²SCAN+rVV10": 1.43, "HSE06-D3(BJ)": 1.85}, "band_edges_from_the_vacuum_eV": {"r²SCAN+rVV10": {"highest_filled": -5.25, "lowest_empty": -3.82}, "HSE06-D3(BJ)": {"highest_filled": -5.5, "lowest_empty": -3.65}}, "dipole_e_Å": -0.12}, {"state": "the arriving gas", "is": "a molecule of H₂O", "lengths_Å": {"O73–H74": 0.96}, "stiff_vibrations_per_cm": [1629, 3778, 3882], "bonded_neighbours_Å": {"O73": "H74 0.96, H75 0.96", "H74": "O73 0.96"}, "hirshfeld_charges_e": {"O73": -0.31, "H74": 0.15}, "homo_lumo_gap_eV": {"r²SCAN+rVV10": 7.19, "HSE06-D3(BJ)": 7.95}}, {"state": "the adsorbed complex", "is": "a minimum off the path, the lowest that was found with the gas whole, which may lie at another site", "energy_eV": -0.18, "lengths_Å": {"O73–H74": 0.96, "H75–Br72": 2.73, "O73–H65": 2.6}, "stiff_vibrations_per_cm": [1632, 2148, 2172, 3718, 3837], "bonded_neighbours_Å": {"H65": "Si48 1.49", "Br72": "Si46 2.28", "O73": "H74 0.96, H75 0.97", "H74": "O73 0.96", "H75": "O73 0.97"}, "hirshfeld_charges_e": {"H65": -0.06, "Br72": -0.06, "O73": -0.29, "H74": 0.15, "H75": 0.11}, "gap_eV": {"r²SCAN+rVV10": 1.43, "HSE06-D3(BJ)": 1.85}, "dipole_e_Å": -0.08}, {"state": "the surface after the step", "is": "a minimum", "energy_eV": 0.15, "lengths_Å": {"Si46–O73": 1.67, "Si37–H74": 1.51, "O73–H74": 2.28, "Si46–Si37": 3.17}, "stiff_vibrations_per_cm": [1989, 2164, 2167, 3782], "bonded_neighbours_Å": {"Si37": "H74 1.51, Si31 2.31, Si50 2.33, Si49 2.33", "Si46": "O73 1.67, Br72 2.32, Si43 2.38, Si45 2.38", "O73": "H75 0.96, Si46 1.67", "H74": "Si37 1.51"}, "hirshfeld_charges_e": {"Si37": 0.07, "Si46": 0.22, "O73": -0.27, "H74": -0.09}, "gap_eV": {"r²SCAN+rVV10": 1.49, "HSE06-D3(BJ)": 1.91}, "band_edges_from_the_vacuum_eV": {"r²SCAN+rVV10": {"highest_filled": -5.13, "lowest_empty": -3.64}, "HSE06-D3(BJ)": {"highest_filled": -5.4, "lowest_empty": -3.48}}, "dipole_e_Å": -0.03}]}, "structures": {"about": "Positions in Å of the reacting groups and the atoms that hold them, with the vacuum along +z. The minima and saddles are r²SCAN+rVV10's. The slab is periodic in its plane, so two bonded atoms may be printed a cell apart.", "the surface before the step": "Si31 5.77 5.55 11.41; Si37 5.78 5.55 13.76; Si43 1.91 5.55 13.76; Si45 3.85 2.21 13.76; Si46 3.85 4.44 14.48; Si49 7.69 4.44 14.53; Si50 5.77 7.77 14.53; Br72 3.84 4.44 16.73", "the surface after the step": "Si31 5.83 5.59 11.29; Si37 5.84 5.59 13.60; Si43 1.84 5.51 13.90; Si45 3.77 2.17 13.90; Si46 3.42 4.19 15.10; Si49 7.64 4.41 14.49; Si50 5.72 7.74 14.49; Br72 2.27 3.54 17.00; O73 4.67 4.91 15.95; H74 4.54 4.83 13.67; H75 4.55 4.84 16.90"}, "run_times": ["r²SCAN+rVV10 relaxation in VASP, with the learned potential PET-MAD choosing the steps (72 atoms): 493 s on 16 vCPUs (AMD EPYC).", "r²SCAN+rVV10 single point in VASP, after a rough start in RPBE, 7 runs (72 to 75 atoms): 204 to 402 s each on 32 vCPUs (AMD EPYC, Intel Xeon).", "search for the step's paths with the learned potential PET-MAD and D3(BJ), 2 runs (75 atoms): 1,207 to 2,148 s each on 16 vCPUs (AMD EPYC).", "starts for a second search with the learned potential PET-MAD and D3(BJ), 2 runs (75 atoms): 101 to 158 s each on 8 vCPUs (AMD EPYC, Intel Xeon).", "searches for saddles and their ends with a learned potential, and not DFT, 2 runs (75 atoms): 31 to 36 s each on one shared H100.", "single points on a second search's paths with the learned potential PET-MAD and D3(BJ), 2 runs (75 atoms): 21 to 22 s each on 4 vCPUs (AMD EPYC).", "r²SCAN+rVV10 relaxation in VASP, with the learned potential PET-MAD choosing the steps, 6 runs (72 to 75 atoms): 238 to 773 s each on 32 vCPUs (AMD EPYC).", "r²SCAN+rVV10 relaxation of a molecule in VASP, with the learned potential PET-MAD choosing the steps (3 atoms): 79 s on 8 vCPUs (AMD EPYC).", "r²SCAN+rVV10 single point of a molecule in VASP, after a rough start in RPBE (3 atoms): 91 s on 8 vCPUs (AMD EPYC).", "r²SCAN+rVV10 search for saddles and their ends in VASP, with the learned potential PET-MAD choosing the steps, 2 runs (75 atoms): 29,951 to 33,353 s each on 32 vCPUs (AMD EPYC, Intel Xeon).", "search for the lowest product with the learned potential PET-MAD and D3(BJ) (75 atoms): 199 s on 16 vCPUs (AMD EPYC).", "rev-vdW-DF2 single point of a molecule in VASP, after a rough start in RPBE (3 atoms): 38 s on 8 vCPUs (Intel Xeon).", "RPBE single point of a molecule in VASP, after a rough start in RPBE (3 atoms): 19 s on 8 vCPUs (Intel Xeon).", "HSE06-D3(BJ) single point of a molecule in VASP, after a rough start in RPBE (3 atoms): 25 s on 8 vCPUs (Intel Xeon).", "rev-vdW-DF2 single point in VASP, after a rough start in RPBE, 4 runs (72 to 75 atoms): 168 to 328 s each on 16 vCPUs (AMD EPYC, Intel Xeon).", "RPBE single point in VASP, after a rough start in RPBE, 4 runs (72 to 75 atoms): 135 to 270 s each on 16 vCPUs (AMD EPYC, Intel Xeon).", "HSE06-D3(BJ) single point in VASP, after a rough start in RPBE, 4 runs (72 to 75 atoms): 487 to 1,382 s each on 32 vCPUs (AMD EPYC).", "r²SCAN+rVV10 force constants by finite differences in VASP, 4 runs (72 to 75 atoms): 5,610 to 6,405 s each on 32 vCPUs (AMD EPYC, Intel Xeon).", "r²SCAN+rVV10 force constants by finite differences in VASP (3 atoms): 425 s on 8 vCPUs (Intel Xeon)."]}